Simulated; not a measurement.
{"property": "adsorption energy", "adsorbate": "BCl3", "adsorbate_name": "boron trichloride", "adsorbate_formula": "BCl3", "surface": "Ir(111), with a quarter layer of O in fcc hollows (2×2)", "series": ["Adsorption of chlorinating gases on Ir(111), with a quarter layer of O in fcc hollows (2×2), changing the gas", "Adsorption of compounds of B on Ir(111), with a quarter layer of O in fcc hollows (2×2), changing the ligands", "Adsorption of the compounds MCl3 on Ir(111), with a quarter layer of O in fcc hollows (2×2), changing the central atom M", "Adsorption of BCl3 on metals with adsorbed O, changing the metal, with its usual cover of O"], "definition": "The energy of the slab with one adsorbate, less those of the relaxed clean slab and the free adsorbate, so that a negative one means binding. It has no zero-point, thermal or spin–orbit term.", "method": "Plane-wave PAW DFT, with a dipole correction and Gaussian smearing of 0.2 eV, extrapolated to none. r²SCAN+rVV10 relaxed the slabs at a cutoff of 570 eV with a shifted 2×2 mesh, and their energies are single points with a shifted 3×3 mesh. rev-vdW-DF2 and vdW-DF2 each relaxed the lowest structure and its references again, with no search of its own (so a looser form may be lower in it) and with the slab scaled to its own lattice, at 510 eV (570 for vdW-DF2). The free adsorbate is in a box, at Γ with 0.01 eV of smearing. The DFT code's cutoffs are the middle of a smooth edge, and its single points have its search for lower electronic states. The slab's runs have no spin.", "slab": "The slab was cut from the bulk crystal, with 4 atomic layers. The lowest 2 are held at the bulk's places. Its cell has 64 Ir and 4 O, and one adsorbate on one side, which is 0.98 per nm².", "search": "The learned potential PET-MAD with D3 and another learned potential proposed poses from 208 starts and 48 further moves. DFT took a few steps in 8 trials, and went on to relax 2. The search was for the whole molecule, and didn't look for its reactions, whose products may lie much lower. Starts were put in contact, so a barrier may lie between the gas and a structure here.", "known_errors": "This sort of face wasn't checked against measurements. On others r²SCAN+rVV10 mostly bound small adsorbates too strongly, with mean errors of 23% for atoms, radicals and CO on bare metals, 31% for other molecules there and 41% on bare conducting compounds. Against the RPA on its own structures, on Cu, Ru, Mo and TiN, r²SCAN+rVV10 bound molecules more strongly by 0.42 eV on average (44%, in 38 cases), and atoms and radicals by 0.45 eV (12%, in 17). rev-vdW-DF2 did so by 21% and 13%. In 70 random cases, two searches that were at least as thorough as this one differed by over 0.05 eV in five (by up to 1.2 eV, or about 50%), and in a sixth only one of them found a minimum with the molecule whole. So a lower structure is missed in a few per cent or more. In 25 cases, 1.3 to 2 times the area moved the energy by 0.02 eV on average (1%), and 0.19 at most. On ten metallic faces two more held layers moved CO's and O's energies by 0.06 eV on average (2%), and by 0.13 at most. ", "doubts": ["Some of these results are doubtful; see the notes after them."], "adsorption_energy_eV": {"r²SCAN+rVV10": -2.2, "rev-vdW-DF2": -1.93, "vdW-DF2": null}, "why_null": {"vdW-DF2": "It didn't keep this form in that functional. It is split into BCl2 (bonded to the surface's Ir and O) and Cl (bonded to the surface's Ir). Within the adsorbate 1 B–Cl bond opened. Within the slab 2 Ir–O bonds opened."}, "agreement": "The 2 functionals agree on the sign. They span 0.27 eV, or 12% of r²SCAN+rVV10's value.", "in_r²SCAN+rVV10": {"geometry": {"about": "A bond here is a distance within 0.4 Å of the sum of two covalent radii, or 0.3 Å with H.", "binding": "Its B is bonded to 1 O of the surface; 2 of its Cl are each bonded to 1 Ir of the surface. Within the slab 2 Ir–O bonds opened.", "bonds_to_the_surface": {"adsorbate B (which had bonds to 3 Cl) to surface O (which had bonds to 3 Ir)": {"ang": [1.33], "bond_index_ICOBI": [1.21]}, "adsorbate Cl (which had bonds to 1 B) to surface Ir": {"ang": [2.38], "bond_index_ICOBI": [0.38]}, "adsorbate Cl (which had bonds to 1 B) to surface Ir (which had 1 O among its neighbours)": {"ang": [2.38], "bond_index_ICOBI": [0.39]}}, "height_of_its_lowest_Cl_over_the_outermost_O_ang": 0.92, "its_most_changed_bonds_free_and_adsorbed_ang": {"B–Cl": [[1.739, 2.111], [1.739, 1.999], [1.739, 1.774]]}, "angles_free_and_adsorbed_deg": {"at its bonded B": [[120.0, 120.0, 120.0], [96.9, 105.6, 107.9]]}, "largest_move_in_the_slab_but_for_H_ang": {"O": 1.77}, "shortest_distance_to_its_periodic_images_ang": 7.77}, "parts_of_the_energy_eV": {"straining_the_slab": 2.09, "straining_the_adsorbate": 3.25, "joining_the_two_in_those_shapes": -7.54}, "rVV10's_term_within_the_whole_eV": -0.52, "bader_charges_e": {"net_on_the_adsorbate's_atoms": 0.48, "at_its_closest_bonds_before_and_after": {"adsorbate B (which had bonds to 3 Cl)": [2.12, 2.12], "surface O (which had bonds to 3 Ir)": [-0.83, -1.34], "surface Ir": [-0.06, 0.1], "adsorbate Cl (which had bonds to 1 B)": [-0.71, -0.49]}}, "dipole_of_the_free_adsorbate_debye": 0.0, "work_function_clean_and_covered_eV": [5.76, 6.16], "d_band_centre_of_the_clean_site_from_the_fermi_level_eV": {"Ir": -2.27}, "vibrations": {"about": "Harmonic and unscaled. The slab is fixed but for atoms bonded to the adsorbate (unless 6.5 or more times as heavy as their partner), so some modes are partly the slab's. The zero-point change is with all of it fixed. The adsorbed list has only modes with over 12% of their kinetic energy on the adsorbate. Modes against the surface are rough, and those under 100 cm⁻¹ aren't listed.", "free_per_cm": [956, 953, 471, 455, 254, 254], "adsorbed_per_cm": [1265, 739, 567, 392, 353, 300, 290, 240, 231, 166, 148, 143, 138, 128, 125, 105], "change_of_zero_point_energy_on_adsorption_eV": 0.02}, "other_relaxed_structures": [{"binding": "It is split into BCl2 (bonded to the surface's O) and Cl (bonded to the surface's Ir). Within the adsorbate 1 B–Cl bond opened.", "energy_from_the_same_zero_eV": -1.76}], "structure": {"about": "In Å, from the slab's nearest atom, with z along the outward normal.", "cell_ang": [[10.844, 0.0, 0.0], [-5.422, 9.391, 0.0], [0.0, 0.0, 29.0]], "adsorbate": ["B -0.92 0.50 0.82", "Cl -2.78 -0.10 0.39", "Cl -1.19 2.54 0.36", "Cl -0.72 0.43 2.59"], "nearest_atoms_of_the_slab": ["O 0.00 0.00 0.00", "Ir -2.77 0.01 -1.99", "Ir -1.40 2.40 -2.00", "Ir -0.03 0.00 -2.00", "O -2.79 -3.12 -0.75", "O -5.48 1.56 -0.75", "Ir -0.04 4.69 -2.06", "Ir 1.34 2.39 -2.07", "Ir -4.19 -2.32 -1.98", "Ir -2.78 4.69 -2.00", "Ir -1.37 -2.36 -2.01", "Ir -5.50 -0.05 -1.98", "Ir -4.11 2.41 -2.00"]}}, "as_the_other_functionals_relaxed_it": {"rev-vdW-DF2": {"lattice_longer_by_percent": 0.6, "bond_from_its_B_to_O_ang": 1.34}}, "orbital_levels_from_the_vacuum_eV": {"about": "An empty level within 1.2 eV of the vacuum is left out.", "r²SCAN+rVV10": {"free_adsorbate": {"highest_filled": -8.0, "lowest_empty": -2.4}}}, "notes_on_the_results": {"doubts": ["It counts as whole, but has 1 B–Cl bond stretched by over 18%, and so has gone part of the way to a reaction."]}, "runs_below": "They are those on the slab with its adsorbate, and any that ran out of memory. The references' had like inputs, and are left out with their warnings. The first steps were stopped after six on purpose, which the DFT code can call a failure.", "run_times": ["relaxations with a learned potential, and not DFT (72 atoms): 19 s on one shared H100.", "search for poses with the learned potential PET-MAD-S 1.6.0 and D3 (72 atoms): 830 s on 16 vCPUs (AMD EPYC).", "r²SCAN+rVV10 first steps from several poses in the DFT code, 2 runs (72 atoms): 917 to 949 s each on 8 vCPUs (AMD EPYC).", "r²SCAN+rVV10 relaxation (72 atoms): 459 s on 8 vCPUs (AMD EPYC).", "r²SCAN+rVV10 forces at displaced structures, for vibrations, in the DFT code (72 atoms): 2,962 s on 8 vCPUs (AMD EPYC).", "r²SCAN+rVV10 single point, 2 runs (72 atoms): 1,744 to 1,866 s each on 8 vCPUs (Intel Xeon).", "rev-vdW-DF2 relaxation (72 atoms): 344 s on 8 vCPUs (Intel Xeon).", "rev-vdW-DF2 single point (72 atoms): 125 s on 8 vCPUs (AMD EPYC).", "vdW-DF2 relaxation (72 atoms): 1,187 s on 8 vCPUs (Intel Xeon).", "vdW-DF2 single point (72 atoms): 62 s on 16 vCPUs (AMD EPYC)."]}